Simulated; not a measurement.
{"formula": "Ti10CoAs5", "space_group": "I422", "property": "magnetic ground state among collinear orders", "method": {"name": "r²SCAN", "program": "dft", "known_error": "On metals of V to Ni other than oxides and halides in our tests, it told rightly whether a magnet has a net moment or is an antiferromagnet in 82 of 96, made strong magnets' net moments 14% too large on average, and gave moments to 13 of 22 that have no magnetic order. Its competing phases and elements may have used any of our builds. Put on one zero, their energies agreed within 0.13 meV per atom in nine of ten, but about one magnetic run in fifty ended in another state."}, "notes": ["The moments are spins alone, and a site's is that within a sphere whose radius is about 0.4 of its atom's shortest bond.", "A label such as Ti1 counts that element's sites, in the structure's order.", "r²SCAN puts the magnetic metals Cr, Fe and Co too low in energy beside many of their compounds, so one that has been made can seem unstable, most of all where that element is among its competing phases.", "Plain r²SCAN's moments in the antiferromagnetic metals that we tested were about right where the measured ones are large, but 1 to 2 μB too high where those are about 2 μB or less. Plain r²SCAN also gives moments, small or large, to many metals that have no magnetic order."], "caution": "Some of these results are doubtful; see the notes after them.", "structure": {"cell": {"a": 9.885, "c": 5.032}, "sites": [["Ti", "4c", 0, 0.5, 0], ["Ti", "16k", 0.0777, 0.2165, 0.7534], ["Co", "2a", 0, 0, 0], ["As", "2b", 0, 0, 0.5], ["As", "8j", 0.3387, 0.8387, 0.25]], "relaxed_in": "r²SCAN", "starting_structure": "a calculated one, made by putting other elements into a structure from the Materials Project or the Crystallography Open Database and relaxing it with the learned potential PET-OMat"}, "values": {"magnetic_order": "antiferromagnetic", "kind_of_order_is_decided_in_this_method": true, "net_moment_μB_per_formula_unit": 0.0, "site_moments_μB": {"Ti1": [0.05, -0.05, 0.0], "Ti2": [0.06, -0.06], "Co": [1.19, -1.19]}, "list_of_orders": [{"order": "the ground state's order (spins opposed in all of the Co–Co pairs at 5.03 Å and half at 7.43 Å)", "energy_meV_per_magnetic_atom": -2.2}, {"order": "parallel spins", "energy_meV_per_magnetic_atom": 0}, {"order": "spins opposed in none of the Co–Co pairs at 5.03 Å and 1/4 at 7.43 Å", "energy_meV_per_magnetic_atom": 9.4}, {"order": "spins opposed in none of the Co–Co pairs at 5.03 Å and half at 7.43 Å", "energy_meV_per_magnetic_atom": 16.3}]}, "ground_state": {"method": "r²SCAN", "program": "dft", "energy_above_hull_meV_per_atom": 29}, "notes_on_the_results": {"notes": ["By their coarse meshes of k-points, the list's energies can be several meV off.", "Spins are opposed in all of the Co–Co pairs at 5.03 Å. The spins form alternating (101) layers, 4.5 Å apart.", "This is the lowest state found from six collinear starts. The list's distances and energies, per Co, are from rougher runs with fewer k-points, on the structure relaxed from parallel spins. With the two compared states relaxed and with the full k-points, this state lies 4.6 meV per Co below parallel spins. The list leaves out further states, from +31 up.", "By our own fit to the orders' energies, the couplings compete. So a non-collinear order, which this search leaves out, is likely to be lower."]}}